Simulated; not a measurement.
{"formula": "Cs3Tl3HgBr8", "space_group": "R-3m", "property": "Bader charges", "method": {"name": "r²SCAN+rVV10, with Bader's analysis of the density", "program": "our DFT code", "known_error": "In our tests on over 100 crystals, our DFT code's and VASP's mean charges of an element differed by 0.01 e in the median, and by about 0.3 e at most, in perchlorates, where our DFT code's match a calculation with all the electrons."}, "notes": ["Sites are numbered by element in the order of the structure's list, and are given only where an element's atoms differ by 0.05 e or more.", "A Bader charge is not an oxidation state: in a salt it's usually smaller, and in an alloy it also counts how the atoms share the space.", "Our own script averages the atoms' charges, and gives any maximum of the density on a bond between two like atoms of a non-metal or metalloid to those atoms.", "The values leave out spin–orbit coupling.", "The remaining notes are on the crystal's structure and ground state.", "Without spin–orbit coupling, the gap in r²SCAN+rVV10 of a halide of Tl or Pb is typically about 10% too narrow."], "values": {"mean_charges_e": {"Cs": 0.84, "Tl": 0.68, "Hg": 0.8, "Br": -0.67}, "charges_of_unlike_sites_e": {"Br1": -0.75, "Br2": -0.64}, "mean_basin_volumes_Å3": {"Cs": 39.2, "Tl": 34.1, "Hg": 21.7, "Br": 40.7}}, "structure": {"cell": {"a": 9.894, "c": 22.416}, "sites": [["Cs", "9d", 0.5, 0, 0.5], ["Tl", "9e", 0.5, 0, 0], ["Hg", "3b", 0, 0, 0.5], ["Br", "6c", 0, 0, 0.2586], ["Br", "18h", 0.1349, 0.8651, 0.575]], "relaxed_in": "r²SCAN+rVV10", "starting_structure": "a calculated one from the Alexandria database"}, "ground_state": {"method": "r²SCAN+rVV10", "program": "our DFT code", "energy_above_hull_meV_per_atom": 74, "magnetic_order": "none"}, "notes_on_the_results": {"notes": ["The basins leave out 10% of the cell, where the density is under 0.001 electrons per bohr³."]}, "run_times": {"this_property": ["Our DFT code, r²SCAN+rVV10 single point with Bader charges (15 atoms, 4×4×4 k-mesh): 39 s on 4 vCPUs (Intel Xeon)."]}}